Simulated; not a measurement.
{"formula": "MgPuF6", "space_group": "C2/m", "property": "Bader charges", "method": {"name": "r²SCAN+U (U = 1 eV on Pu), with Bader's analysis of the density", "program": "our DFT code", "known_error": "In our tests on over 100 crystals, our DFT code's and VASP's mean charges of an element differed by 0.01 e in the median, and by about 0.3 e at most, in perchlorates, where our DFT code's match a calculation with all the electrons."}, "notes": ["A Bader charge is not an oxidation state: in a salt it's usually smaller, and in an alloy it also counts how the atoms share the space.", "Our own script averages the atoms' charges, and gives any maximum of the density on a bond between two like atoms of a non-metal or metalloid to those atoms.", "The values leave out spin–orbit coupling.", "The remaining notes are on the crystal's structure and ground state.", "An order of f orbitals can distort a crystal far more here than it really does.", "r²SCAN+U can choose the wrong magnetic order, or give one to a crystal that really has none."], "caution": "The crystal's structure or ground state is in some doubt; see the notes after the results.", "structure": {"cell": {"a": 9.706, "b": 5.783, "c": 5.739, "beta": 123.66}, "sites": [["Mg", "2a", 0, 0, 0], ["Pu", "2d", 0, 0.5, 0.5], ["F", "4i", 0.2359, 0, 0.3175], ["F", "8j", 0.0463, 0.2418, 0.8082]], "relaxed_in": "r²SCAN+U (U = 1 eV on Pu)", "starting_structure": "a calculated one from the Open Quantum Materials Database"}, "values": {"mean_charges_e": {"Mg": 1.8, "Pu": 2.81, "F": -0.77}, "mean_basin_volumes_Å3": {"Mg": 4.5, "Pu": 16.6, "F": 17.0}}, "ground_state": {"method": "r²SCAN+U", "program": "our DFT code", "energy_above_hull_meV_per_atom": 59, "magnetic_order": "ferromagnetic", "kind_of_order_is_decided_in_this_method": false}, "notes_on_the_results": {"notes": ["The basins leave out 8% of the cell, where the density is under 0.001 electrons per bohr³.", "The remaining notes are on the crystal's structure and ground state.", "The crystal's relaxation moved far from the starting structure.", "The crystal's relaxation began in space group Fm-3m with 8 atoms in the primitive cell, and didn't keep that symmetry.", "The ground state's moments on plutonium are the spins alone, without the orbital moments that spin–orbit coupling brings. The real moments on plutonium, and their order, may be quite different, or they may vanish.", "The magnetic order is undecided, since the lowest states are too close to rank with confidence."]}, "run_times": {"this_property": ["Our DFT code, r²SCAN+U single point with Bader charges (8 atoms, 384 k-points, spin-polarised): 43 s on 16 vCPUs (Intel Xeon)."]}}